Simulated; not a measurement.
{"material": "P4/mbm Nb₃B₂(110) on Fddd TiSi₂(010)", "family": "joints between two conductors", "design": {"substrate": "TiSi2", "film": "Nb3B2", "fit": 1}, "method": "One abrupt interface between two stoichiometric slabs in vacuum, at 0 K, with the film strained to the substrate. Indices are on the axes of each space group's standard setting. Each crystal was relaxed beforehand in r²SCAN+rVV10 in VASP. The learned potential PET-MAD ranked its faces and endings, and with D3 chose the arrangement, and but for magnetic metals and some other magnets set the film's thinning and inner displacements and each slab's far face, which DFT holds as they are. r²SCAN+rVV10 in our DFT code (PAW, 480 eV, dipole correction) relaxed up to 6 Å on each side of the interface, and the same atoms of each slab alone, for up to three pairs of endings. The values are those of the pair with the highest work of separation less the cost of its two cuts, which is the potential's less what the bare slabs gain in DFT.", "check_against_measurements": {"summary": "The works were compared with published values for 30 pairs. The 6 pairs of solid elements, whose values rest on estimated surface energies, were 0.27 J/m² off (root mean square), but the 24 of a metal on a carbide, nitride or boride, mostly measured as liquid drops and then raised by 28% (the median by which the solid metals' calculated surface energies exceed their liquids' measured surface tensions), were 1.3 J/m² too high on average, and their differences hardly beat predicting none (1.15 against 1.26 J/m²). The work functions of 41 faces, nearly all of elements, were 0.31 eV off, and 0.11 eV too low on average. Works between other compounds, and the distance, are unchecked. About a fifth of the library was added after this comparison: most of its magnets, ordered alloys and semimetals, every crystal of over 24 atoms, and those with Pr, Nd or a noble gas.", "properties": {"work of separation": {"bar": "missed, with an error in a change of 1.18 J/m², against a bar of 0.45 and 1.44 for predicting no change", "least_change_taken_as_resolved": "1.45 J/m²"}, "contact potential": {"bar": "missed, with an error in a change of 0.41 eV, against a bar of 0.30 and 0.82 for predicting no change", "least_change_taken_as_resolved": "0.45 eV"}}}, "warnings": ["Nothing tests how far the two crystals would react in time, or whether this interface could be grown. Other faces, endings or oxygen contents can give very different values."], "caution": "Some of these results are doubtful; see the notes after them.", "substrate": {"formula": "TiSi2", "space_group": "Fddd", "lattice_lengths_A": [4.777, 8.226, 8.508], "face": "(010)", "cells_in_the_ending": 1, "outer_planes_before_relaxing": "Si, Ti at 0.7 Å, Si at 1.4 Å, Si at 2.1 Å", "on_the_relaxed_bare_face": "each element's outermost atom lies at a depth of 0.0 Å for Si and 0.6 Å for Ti", "bare_work_function_eV": 4.37}, "film": {"formula": "Nb3B2", "space_group": "P4/mbm", "lattice_lengths_A": [6.195, 6.195, 3.289], "face": "(110)", "cells_in_the_ending": 1, "outer_planes_before_relaxing": "Nb, Nb at 0.6 Å, B at 1.3 Å, Nb₂B₂ at 2.2 Å (the cut goes through a plane of Nb₂, and leaves it partly filled, with Nb)", "on_the_relaxed_bare_face": "each element's outermost atom lies at a depth of 0.0 Å for Nb and 1.4 Å for B", "note": "The lattice lengths are the unstrained crystal's, and the bare levels the strained film's.", "bare_work_function_eV": 3.76}, "fit": "3 cells of Nb₃B₂(110) on 4 of TiSi₂(010), with [1-10] along [001], in 81.3 Å² and 162 atoms; the film is strained by −2.9% and −3.2% in the plane and +1.8% along its normal", "values": {"work_of_separation_J_per_m2": 3.82, "shortest_distance_across_A": 2.01, "contact_potential_eV": -0.6}, "standard_errors": {"work_of_separation_J_per_m2": 0.05, "contact_potential_eV": 0.57, "shortest_distance_across_A": 0.03}, "definitions": {"work_of_separation_J_per_m2": "The energy to part the interface into two relaxed slabs, with the film still strained.", "shortest_distance_across_A": "The shortest distance between an atom of the substrate and one of the film.", "contact_potential_eV": "The film's work function less the substrate's, on the bare faces that join.", "standard_errors": "Rough allowances for tied endings, a field in a slab, charge in r²SCAN's bands or a semimetal's gap on the k-mesh. They aren't statistical, and leave out the method's own error."}, "search": ["the learned potential PET-MAD, with D3's dispersion, relaxed 30 placings of 3 pairs of endings, and has a work of separation of 4.26 J/m² for this one", "TiSi₂ ends, before relaxing and in one cell of its face, in Si, Ti at 0.7 Å, Si at 1.4 Å, Si at 2.1 Å", "Nb₃B₂ ends, before relaxing and in one cell of its face, in Nb, Nb at 0.6 Å, B at 1.3 Å, Nb₂B₂ at 2.2 Å (the cut goes through a plane of Nb₂, and leaves it partly filled, with Nb)"], "other_endings": ["in the same DFT with Nb₃B₂ ending in B, Nb₂B₂ at 0.9 Å, B at 1.8 Å, Nb at 2.5 Å, which ranks 0.01 J/m² behind: contact potential +0.53 eV and work of separation 3.72 J/m², with a bare work function of 4.90 eV for Nb₃B₂ and B–Si nearest across (its joined cell's furthest atom, of Ti, moved 1.82 Å; less sure, for a rearranged joined cell and a rearranged bare slab)", "in the same DFT with Nb₃B₂ ending in Nb, Nb₂ at 0.6 Å, Nb at 1.3 Å, B at 1.9 Å, which ranks 0.18 J/m² behind: contact potential +0.45 eV and work of separation 3.55 J/m², with a bare work function of 4.82 eV for Nb₃B₂ and Nb–Si nearest across (its joined cell's furthest atom, of Si, moved 1.80 Å; less sure, for a rearranged joined cell and a rearranged bare slab)", "another pair of endings ties with the first, in this ranking or in the potential's alone, so its values could have come first"], "bonding": "shortest distance across 2.01 Å (B–Si, the film's atom first); contacts within 1.17 times their covalent radii and 0.7 Å of both atoms' shortest: B–Si 4.9 per nm² at 2.01–2.17 Å, Nb–Ti 9.8 per nm² at 2.46–3.13 Å, B–Ti 2.5 per nm² at 2.48–2.81 Å, Nb–Si 24.6 per nm² at 2.51–3.00 Å", "structure": {"cell_A": [[0.0, 8.508, 0.0], [-9.554, 0.0, 0.0], [0.0, 0.0, 38.4]], "symbols": "Si Ti Si Si Ti Si Si Ti Si Si Ti Si Si Ti Si Si Ti Si Si Ti Si Si Ti Si Si Ti Si Si Ti Si Si Ti Si Si Ti Si Si Ti Si Si Ti Si Si Ti Si Si Ti Si Si Ti Si Si Ti Si Si Ti Si Si Ti Si Si Ti Si Si Ti Si Si Ti Si Si Ti Si Nb Nb B Nb Nb B B B Nb Nb Nb Nb B Nb Nb B B B Nb Nb Nb Nb B Nb Nb B B B Nb Nb Nb Nb B Nb Nb B B B Nb Nb Nb Nb B Nb Nb B B B Nb Nb Nb Nb B Nb Nb B B B Nb Nb Nb Nb B Nb Nb B B B Nb Nb Nb Nb B Nb Nb B B B Nb Nb Nb Nb B Nb Nb B B B Nb Nb", "substrate_atoms": 72, "positions_from_the_learned_potential_A": [[-3.59, 6.37, 6.55], [-7.16, 4.25, 7.08], [-5.97, 6.38, 7.83], [-4.78, 4.25, 8.23], [-3.59, 6.38, 9.16], [-7.17, 4.26, 9.84], [-5.98, 6.38, 10.4], [-4.78, 4.26, 11.13], [-3.58, 6.38, 11.85], [-7.17, 4.25, 12.48], [-5.97, 6.39, 13.18], [-4.79, 4.26, 13.95], [-3.6, 6.37, 14.37], [-7.12, 4.32, 15.25], [-1.05, 6.26, 15.73], [-4.82, 4.3, 16.41], [-3.33, 6.55, 16.91], [-8.81, 3.12, 18.68], [-1.2, 2.12, 6.55], [-4.77, 8.51, 7.08], [-3.58, 2.13, 7.83], [-2.39, 0.0, 8.23], [-1.2, 2.13, 9.16], [-4.78, 0.0, 9.84], [-3.59, 2.13, 10.4], [-2.39, 0.0, 11.13], [-1.19, 2.13, 11.85], [-4.78, 0.0, 12.48], [-3.59, 2.13, 13.25], [-2.38, 8.49, 13.78], [-1.2, 2.15, 14.55], [-4.81, 8.49, 15.3], [-8.25, 2.17, 16.09], [-2.46, 0.26, 16.13], [-1.1, 1.95, 17.5], [-4.13, 1.1, 18.87], [-8.37, 6.37, 6.55], [-2.38, 4.25, 7.08], [-1.19, 6.38, 7.83], [-9.55, 4.25, 8.23], [-8.36, 6.38, 9.16], [-2.39, 4.26, 9.84], [-1.2, 6.38, 10.4], [-9.55, 4.26, 11.13], [-8.36, 6.38, 11.85], [-2.39, 4.25, 12.48], [-1.19, 6.37, 13.14], [-0.02, 4.23, 13.93], [-8.37, 6.38, 14.29], [-2.4, 4.22, 15.33], [-5.82, 6.47, 16.7], [-9.33, 4.23, 16.48], [-8.32, 6.68, 16.79], [-2.73, 3.32, 18.67], [-5.98, 2.12, 6.55], [-9.55, 8.51, 7.08], [-8.36, 2.13, 7.83], [-7.16, 0.0, 8.23], [-5.97, 2.13, 9.16], [-0.0, 0.0, 9.84], [-8.36, 2.13, 10.4], [-7.17, 0.0, 11.13], [-5.97, 2.13, 11.85], [-9.55, 0.0, 12.48], [-8.35, 2.11, 13.25], [-7.14, 0.01, 14.01], [-5.96, 2.13, 14.51], [-9.52, 0.06, 15.22], [-3.71, 2.18, 16.44], [-7.08, 0.31, 17.03], [-6.04, 2.53, 17.9], [-0.96, 7.76, 17.52], [-1.0, 5.27, 31.85], [-2.59, 7.42, 31.2], [-1.0, 3.26, 30.5], [-2.59, 4.72, 29.68], [-2.59, 1.72, 29.84], [-1.0, 6.54, 29.76], [-1.0, 8.33, 29.73], [-1.0, 3.16, 28.75], [-2.59, 7.43, 28.15], [-1.0, 1.05, 27.57], [-1.0, 5.31, 27.5], [-2.59, 3.17, 26.89], [-1.0, 7.44, 26.25], [-2.59, 0.45, 25.31], [-2.59, 5.92, 25.31], [-1.0, 2.28, 25.31], [-1.0, 4.09, 25.31], [-1.0, 7.44, 24.39], [-2.59, 3.18, 23.72], [-1.0, 5.31, 23.09], [-0.99, 1.06, 23.09], [-2.6, 7.44, 22.49], [-0.98, 3.18, 21.8], [-2.59, 4.75, 20.92], [-2.55, 1.68, 20.85], [-0.99, 6.54, 20.85], [-0.99, 8.32, 20.99], [-1.0, 3.23, 19.92], [-2.59, 7.58, 19.45], [-1.04, 5.24, 18.42], [-4.19, 5.27, 31.85], [-5.78, 7.42, 31.2], [-4.18, 3.26, 30.5], [-5.78, 4.72, 29.68], [-5.77, 1.72, 29.84], [-4.19, 6.54, 29.76], [-4.19, 8.33, 29.73], [-4.18, 3.16, 28.75], [-5.78, 7.43, 28.15], [-4.18, 1.05, 27.57], [-4.19, 5.31, 27.5], [-5.78, 3.17, 26.89], [-4.18, 7.44, 26.25], [-5.78, 0.45, 25.31], [-5.78, 5.92, 25.31], [-4.18, 2.28, 25.31], [-4.18, 4.09, 25.31], [-4.19, 7.44, 24.38], [-5.78, 3.18, 23.72], [-4.19, 5.31, 23.1], [-4.18, 1.06, 23.09], [-5.78, 7.44, 22.48], [-4.18, 3.16, 21.84], [-5.78, 4.71, 20.89], [-5.8, 1.66, 20.89], [-4.21, 6.59, 20.83], [-4.21, 8.38, 20.94], [-4.23, 3.15, 20.03], [-5.82, 7.6, 19.27], [-4.33, 5.26, 18.75], [-7.37, 5.27, 31.85], [-8.96, 7.42, 31.2], [-7.37, 3.26, 30.5], [-8.96, 4.72, 29.68], [-8.96, 1.72, 29.84], [-7.37, 6.54, 29.76], [-7.37, 8.33, 29.73], [-7.37, 3.16, 28.75], [-8.96, 7.43, 28.15], [-7.37, 1.05, 27.57], [-7.37, 5.31, 27.5], [-8.96, 3.17, 26.89], [-7.37, 7.44, 26.25], [-8.96, 0.45, 25.31], [-8.96, 5.92, 25.31], [-7.37, 2.28, 25.31], [-7.37, 4.09, 25.31], [-7.37, 7.44, 24.39], [-8.96, 3.18, 23.71], [-7.37, 5.31, 23.09], [-7.38, 1.05, 23.09], [-8.95, 7.42, 22.49], [-7.39, 3.17, 21.83], [-8.96, 4.74, 20.87], [-8.98, 1.64, 20.82], [-7.35, 6.55, 20.81], [-7.36, 8.33, 20.96], [-7.33, 3.18, 20.01], [-8.93, 7.56, 19.44], [-7.32, 5.18, 18.56]], "relaxed_positions_A": [[-3.59, 6.37, 6.55], [-7.16, 4.25, 7.08], [-5.97, 6.38, 7.83], [-4.78, 4.25, 8.23], [-3.59, 6.38, 9.16], [-7.17, 4.26, 9.84], [-5.98, 6.38, 10.4], [-4.78, 4.26, 11.13], [-3.58, 6.38, 11.85], [-7.17, 4.25, 12.48], [-5.97, 6.4, 13.25], [-4.78, 4.27, 14.02], [-3.57, 6.36, 14.45], [-7.15, 4.34, 15.29], [-1.08, 6.25, 15.78], [-4.92, 4.25, 16.52], [-3.34, 6.61, 17.04], [-8.77, 3.01, 18.76], [-1.2, 2.12, 6.55], [-4.77, 8.51, 7.08], [-3.58, 2.13, 7.83], [-2.39, 0.0, 8.23], [-1.2, 2.13, 9.16], [-4.78, 0.0, 9.84], [-3.59, 2.13, 10.4], [-2.39, 0.0, 11.13], [-1.19, 2.13, 11.85], [-4.78, 0.0, 12.48], [-3.59, 2.13, 13.3], [-2.39, 8.48, 13.79], [-1.19, 2.18, 14.59], [-4.8, 8.47, 15.29], [-8.25, 2.14, 16.09], [-2.46, 0.26, 16.13], [-1.09, 1.95, 17.49], [-4.1, 0.98, 18.96], [-8.37, 6.37, 6.55], [-2.38, 4.25, 7.08], [-1.19, 6.38, 7.83], [-9.55, 4.25, 8.23], [-8.36, 6.38, 9.16], [-2.39, 4.26, 9.84], [-1.2, 6.38, 10.4], [-9.55, 4.26, 11.13], [-8.36, 6.38, 11.85], [-2.39, 4.25, 12.48], [-1.19, 6.37, 13.17], [-0.01, 4.27, 13.96], [-8.36, 6.41, 14.35], [-2.44, 4.2, 15.47], [-5.83, 6.48, 16.73], [-9.3, 4.2, 16.6], [-8.32, 6.66, 16.87], [-2.68, 3.25, 18.75], [-5.98, 2.12, 6.55], [-9.55, 8.51, 7.08], [-8.36, 2.13, 7.83], [-7.16, 0.0, 8.23], [-5.97, 2.13, 9.16], [-0.0, 0.0, 9.84], [-8.36, 2.13, 10.4], [-7.17, 0.0, 11.13], [-5.97, 2.13, 11.85], [-9.55, 0.0, 12.48], [-8.36, 2.12, 13.27], [-7.15, 0.02, 13.98], [-5.97, 2.14, 14.51], [-9.54, 0.06, 15.25], [-3.77, 2.12, 16.54], [-7.09, 0.29, 17.1], [-6.02, 2.46, 18.1], [-0.94, 7.77, 17.59], [-0.97, 5.21, 32.0], [-2.56, 7.36, 31.35], [-0.97, 3.2, 30.65], [-2.56, 4.67, 29.83], [-2.56, 1.67, 29.99], [-0.97, 6.48, 29.91], [-0.97, 8.28, 29.88], [-0.96, 3.1, 28.91], [-2.56, 7.37, 28.3], [-0.97, 1.0, 27.72], [-0.97, 5.26, 27.65], [-2.56, 3.11, 27.04], [-0.97, 7.38, 26.41], [-2.56, 0.39, 25.46], [-2.56, 5.86, 25.46], [-0.97, 2.22, 25.46], [-0.97, 4.03, 25.46], [-0.97, 7.38, 24.52], [-2.56, 3.13, 23.85], [-0.96, 5.25, 23.22], [-0.96, 1.0, 23.22], [-2.56, 7.38, 22.63], [-0.94, 3.13, 21.92], [-2.55, 4.7, 21.02], [-2.52, 1.63, 20.97], [-0.95, 6.49, 20.98], [-0.95, 8.27, 21.1], [-0.97, 3.16, 20.02], [-2.54, 7.52, 19.58], [-1.01, 5.23, 18.54], [-4.15, 5.21, 32.0], [-5.74, 7.36, 31.35], [-4.15, 3.2, 30.65], [-5.74, 4.67, 29.83], [-5.74, 1.67, 29.99], [-4.15, 6.48, 29.91], [-4.15, 8.28, 29.88], [-4.15, 3.1, 28.91], [-5.74, 7.37, 28.3], [-4.15, 1.0, 27.72], [-4.15, 5.26, 27.65], [-5.74, 3.11, 27.04], [-4.15, 7.38, 26.41], [-5.74, 0.39, 25.46], [-5.74, 5.86, 25.46], [-4.15, 2.22, 25.46], [-4.15, 4.03, 25.46], [-4.15, 7.38, 24.52], [-5.74, 3.12, 23.86], [-4.16, 5.25, 23.22], [-4.15, 1.0, 23.22], [-5.75, 7.37, 22.61], [-4.15, 3.11, 21.94], [-5.76, 4.65, 20.99], [-5.76, 1.6, 21.0], [-4.17, 6.52, 20.94], [-4.18, 8.31, 21.05], [-4.19, 3.09, 20.09], [-5.79, 7.51, 19.4], [-4.27, 5.19, 18.83], [-7.34, 5.21, 32.0], [-8.93, 7.36, 31.35], [-7.33, 3.2, 30.65], [-8.93, 4.67, 29.83], [-8.93, 1.67, 29.99], [-7.34, 6.48, 29.91], [-7.34, 8.28, 29.88], [-7.33, 3.1, 28.91], [-8.93, 7.37, 28.3], [-7.34, 1.0, 27.72], [-7.34, 5.26, 27.65], [-8.93, 3.11, 27.04], [-7.34, 7.38, 26.41], [-8.93, 0.39, 25.46], [-8.93, 5.86, 25.46], [-7.34, 2.22, 25.46], [-7.34, 4.03, 25.46], [-7.33, 7.38, 24.52], [-8.93, 3.12, 23.84], [-7.34, 5.25, 23.22], [-7.34, 1.0, 23.22], [-8.92, 7.37, 22.63], [-7.35, 3.12, 21.93], [-8.93, 4.69, 20.95], [-8.94, 1.59, 20.94], [-7.32, 6.48, 20.93], [-7.33, 8.27, 21.06], [-7.29, 3.13, 20.12], [-8.91, 7.49, 19.54], [-7.27, 5.09, 18.61]], "largest_force_eV_per_A": 0.015}, "notes_on_the_results": {"warnings": ["The joined cell has rearranged, moving an atom of Si in TiSi₂ by 2.2 Å, and another search could end elsewhere.", "Alone, the slab of TiSi₂ has rearranged, moving an atom of Si by 1.3 Å. Its bare levels are that slab's, and the work is measured against it."]}, "run_times": ["structure search with the learned potential PET-MAD and D3 (162 atoms): 385 s on 16 vCPUs (AMD EPYC).", "r²SCAN+rVV10 relaxation of a slab in our DFT code, 8 runs (72 to 162 atoms): 80 to 1,341 s each on 16 vCPUs (AMD EPYC, Intel Xeon).", "r²SCAN+rVV10 single point of a slab in our DFT code, 7 runs (72 to 162 atoms): 64 to 334 s each on 16 vCPUs (AMD EPYC, Intel Xeon)."]}